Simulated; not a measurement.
{"formula": "RaGdCuS3", "space_group": "Cmcm", "property": "refractive index and optical absorption", "method": {"name": "r²SCAN by independent particles, moved to HSE06's gap, without excitons, local fields, phonons or spin–orbit coupling", "program": "dft", "known_error": "We have no test on magnets, and in our tests on 54 other crystals with direct gaps over 1.2 eV, it missed the refractive index measured below the gap by 3% on average."}, "notes": ["In a magnet one shift for all transitions is crude, and those within an ion's own shell, which colour many such crystals, are missing. r²SCAN misplaces the f levels of Gd, so the transitions from or to them are unreliable.", "The onsets share the error of HSE06's gap. In our tests on 80 compounds of Cu or Ag, HSE06 missed the measured gap by 0.35 eV on average, and was usually too narrow.", "The remaining notes are on the crystal's structure and ground state.", "Rough estimates, from structures that learned potentials relaxed, put some other structures of this formula higher, and DFT didn't calculate them.", "Nearly all the compounds of Ra from which the hull is built are copies of like elements' compounds, so a missing competing phase is likelier than usual.", "The gap in r²SCAN is typically 20 to 30% too narrow, by our tests.", "r²SCAN can choose the wrong magnetic order, or give one to a crystal that really has none."], "values": {"refractive_index_at_long_wavelengths": 2.41, "electronic_permittivity": 5.79, "refractive_index_at_589_nm": 2.55, "refractive_index_at_589_nm_by_polarisation": {"along a": 2.58, "along b": 2.47, "along c": 2.59}, "birefringence_at_long_wavelengths": 0.091, "birefringence_at_589_nm": 0.113, "abbe_number": null, "onset_of_direct_absorption_at_1_per_μm_eV": 2.81, "onset_above_band_gap_eV": 0.61, "onset_of_direct_absorption_at_10_per_μm_eV": 3.53, "direct_absorption_at_589_nm_per_μm": 0, "efficiency_of_an_ideal_solar_cell_0.5_μm_thick_by_direct_absorption_percent": 5.4}, "structure": {"cell": {"a": 4.072, "b": 13.861, "c": 10.363}, "sites": [["Ra", "4c", 0, 0.2576, 0.25], ["Gd", "4a", 0, 0, 0], ["Cu", "4c", 0, 0.5339, 0.25], ["S", "4c", 0, 0.9389, 0.25], ["S", "8f", 0, 0.3709, 0.5643]], "relaxed_in": "r²SCAN", "starting_structure": "a guess, made by putting other elements into another crystal's structure, with its cell estimated from like compounds, by learned potentials and a fit to DFT's volumes"}, "ground_state": {"method": "r²SCAN", "program": "dft", "energy_above_hull_meV_per_atom": 0, "magnetic_order": "antiferromagnetic"}, "notes_on_the_results": {"notes": ["Every transition is moved up by 0.75 eV, which makes the least direct gap 2.42 eV, as in HSE06. The band gap in HSE06 is 2.20 eV, and without phonons nothing is absorbed between the two.", "The transition across r²SCAN's least direct gap is forbidden or nearly so: its Kane energy 2|p|²/m is under 0.01 eV. The first transition at that point whose mean Kane energy is 1 eV or more lies 1.20 eV higher.", "Direct absorption that is under 1 per μm, but can still matter in a thick piece, begins at the least direct gap of 2.42 eV.", "Some polarisation reaches 1 per μm at 2.72 eV, and at 3.24 eV all of them do, a spread of 0.52 eV. By axis, it is first reached at 2.97 eV along a, 2.72 eV along b and 3.24 eV along c.", "Up to 9 eV, the mean ε₂, smoothed by 0.1 eV, has peaks of 7.5 at 4.4 eV and 7.7 at 8.3 eV.", "The mean index rises by 0.1317 from 656 to 486 nm, for an Abbe number of 11.8, which doesn't count, since the crystal absorbs at or near those wavelengths.", "Sunlight (AM1.5G) offers 10.6 mA/cm² above the band gap of 2.20 eV, of which a film 500 nm thick on a mirror, with no reflection at its front, absorbs 3.1 by direct transitions. With only the radiative loss of a perfect absorber with that gap, a film's efficiency would be 5.4%."]}, "run_times": {"this_property": ["HSE06 single point (24 atoms, 8 k-points, spin-polarised): 47 s on 32 vCPUs (Intel Xeon).", "r²SCAN single point with independent-particle optics, with its SCF unconverged (24 atoms, 72 k-points, 175 empty bands, spin-polarised): 7.9 min on 16 vCPUs (Intel Xeon).", "r²SCAN single point with independent-particle optics, 2 runs (24 atoms, 72 k-points, spin-polarised): 2.9 min (1 k-point for the optics, 110 empty bands) and 55 min (175 empty bands, k·p interpolation between the k-points) on 16 vCPUs (Intel Xeon).", "Together these used 18 vCPU-hours."]}}